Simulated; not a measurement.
{"material": "amorphous SiO₂/largely crystalline HfO₂ with an oxide layer of 75% La and 25% Zr", "family": "dipole layers between amorphous silica and largely crystalline hafnia", "design": {"dopant": "La", "codopant": "Zr", "share": 25}, "added_cations_1e14_per_cm2": {"La": 5.44, "Zr": 1.81}, "method": "Learned potentials made this structure. NEP89 quenched the two films, and PET-MAD relaxed them, and then, with every mass set to 25 u, melted the middle of the stack at 5000 K, held it at 3200 K for 4.5 ps, cooled it to 1400 K in 9 ps and then to 100 K, and relaxed it. r²SCAN at 500 eV (PAW, Γ point, dipole correction) then relaxed it for up to 12 steps, towards 0.12 eV/Å. Atoms tagged 0 stayed where the potentials put them, and those tagged 2 moved as one body. The undoped stacks' and crystalline oxides' values were calculated beforehand in the DFT code, with the same PAW files. A threshold shift is the vacuum step of a blank, which is the same stack with a layer of HfO₂, less this stack's.", "check_against_measurements": "This method missed its check: for six elements, differences between mean shifts were 0.32 V off, where 0.25 was allowed and predicting no change gives 0.44. That supports a large change's direction, and not its size. The other quantities are unchecked. No measured shift was compared for Zr.", "limits": "There is no silicon channel, gate metal or fixed charge, and the layer was put at the interface by hand. The potentials have no explicit long-range electrostatics. PET-MAD's energies favour large dipoles more than r²SCAN's do, so it probably exaggerates differences between layers. The slab's free faces can set its gap. The melt's height is fixed by an assumed volume for each oxide, which the added thickness mostly repeats.", "note": "This is one small glass. Its step scatters from glass to glass by 0.6 to 1.2 V, depending on the layer, so only the mean of many is a prediction. A state's shares are as the DFT code divides it among the atoms, and another division would give other shares.", "zero_of_the_shifts": "The blank only adds HfO₂ to HfO₂, which should shift nothing, yet its vacuum step lies 0.26 ± 0.05 V from that of the stack with no layer, for an unknown cause. So the zero of these shifts is unsure by about that much, and those from the blank were mostly more negative than the measured ones.", "threshold_shift_of_all_cells_V": {"mean": -0.582, "standard_error": 0.071, "cells": 128, "mean_from_the_stack_with_no_layer": -0.317}, "r2SCAN": {"vacuum_step_hafnia_less_silica_eV": -1.444, "slab_gap_eV": 4.033, "highest_filled_state_shares": {"O": 0.95, "Si": 0.0, "Hf": 0.03, "La": 0.01, "Zr": 0.0}, "lowest_empty_state_shares": {"O": 0.43, "Si": 0.0, "Hf": 0.53, "La": 0.01, "Zr": 0.03}, "threshold_shift_V": 0.341, "largest_force_left_eV_per_angstrom": 0.214, "dopants": {"La": {"effective_coordination_number": 4.93, "oxygen_bond_angstrom": 2.419, "share_of_its_oxygens_on_Si": 0.52, "share_of_its_oxygens_on_Hf": 0.52}, "Zr": {"effective_coordination_number": 6.21, "oxygen_bond_angstrom": 2.131, "share_of_its_oxygens_on_Si": 0.0, "share_of_its_oxygens_on_Hf": 0.82}}, "Si_O_Si_bridges": 43, "oxygens_on_one_Si": 10, "O_O_bonds": 0}, "structure_from_the_learned_potentials": {"cell_angstrom": [10.5, 10.5, 29.0], "elements": "O Si O Si O O Si Si O Si O Si O O O O Si O O O O Si Si O O O Si O O O O O Si O O O O Si O O O O Si O O Si Si Si O O O Si O O Si O O O O O O Si Si O O O O O Si Si Si Si O O O O O Hf O Hf O Hf O O O O Hf O O O Hf O O O Hf Hf O O O O O Hf O O O Hf O O O O O Hf Hf Hf Hf Hf Hf O O Hf O O O O Hf Hf O Hf O O Hf O Hf O O O O Hf Hf Hf O O O O O O O O La O La La O Zr La La O O O La O Zr O O O", "tags": "110001111000001110101000011001101010100010010100000011001001111111111100121211121111221212211211111221221222122112122122212212122222111122121211111111111111111111111", "positions_angstrom": [[4.431, 9.152, 10.063], [7.716, 3.597, 10.563], [5.775, 4.204, 5.334], [0.482, 7.724, 5.977], [7.397, 4.171, 7.344], [3.063, 3.728, 9.709], [5.235, 0.046, 10.317], [6.075, 9.859, 13.158], [6.826, 3.52, 11.881], [7.151, 4.893, 5.897], [1.87, 5.605, 8.213], [2.647, 4.184, 8.223], [4.549, 8.046, 6.235], [10.038, 4.964, 7.209], [7.054, 2.586, 9.436], [7.5, 5.043, 9.761], [6.605, 6.358, 9.515], [0.224, 9.252, 5.433], [7.615, 7.657, 9.488], [6.677, 8.81, 7.348], [4.114, 1.225, 9.926], [1.114, 0.074, 5.886], [10.056, 5.0, 5.578], [2.691, 8.866, 8.138], [0.391, 0.531, 7.254], [3.512, 2.561, 12.091], [3.061, 2.368, 10.554], [0.072, 7.45, 7.553], [1.223, 1.496, 5.104], [6.834, 5.999, 13.319], [10.427, 7.789, 11.398], [8.544, 4.627, 5.073], [2.901, 8.794, 9.728], [0.797, 4.043, 5.097], [1.584, 8.903, 13.067], [3.434, 2.932, 5.389], [6.662, 10.227, 9.559], [5.918, 7.465, 6.866], [4.088, 4.281, 7.488], [10.306, 6.548, 5.095], [1.458, 2.021, 10.681], [8.363, 1.619, 7.439], [0.286, 5.98, 8.233], [10.38, 5.779, 9.78], [2.669, 10.062, 5.939], [8.482, 5.806, 13.47], [9.507, 0.617, 8.061], [7.537, 9.067, 8.694], [5.611, 6.534, 8.159], [2.092, 7.518, 5.925], [8.942, 9.605, 8.166], [4.738, 3.371, 6.291], [9.291, 3.1, 10.86], [9.848, 0.982, 9.589], [7.131, 2.637, 7.828], [1.788, 3.089, 7.351], [8.846, 4.551, 14.418], [5.706, 2.26, 7.062], [6.842, 6.506, 5.929], [4.134, 8.631, 16.871], [2.442, 7.486, 10.624], [10.307, 1.783, 10.909], [5.902, 7.002, 12.381], [5.694, 6.457, 10.873], [9.869, 1.198, 15.516], [1.838, 9.747, 10.599], [5.426, 0.253, 11.93], [10.34, 0.955, 12.314], [1.4, 8.415, 11.556], [10.38, 6.124, 11.378], [1.808, 2.898, 5.713], [3.081, 8.616, 6.573], [2.0, 2.557, 19.82], [1.932, 9.05, 23.923], [3.782, 3.128, 17.946], [5.432, 9.048, 23.919], [9.234, 8.002, 18.955], [7.366, 7.628, 19.94], [5.352, 0.256, 20.25], [3.683, 2.65, 23.485], [8.41, 2.862, 19.822], [9.175, 9.92, 17.98], [0.726, 9.537, 17.167], [9.143, 5.472, 17.106], [3.685, 4.12, 22.094], [7.184, 4.119, 22.103], [1.02, 1.351, 16.523], [1.941, 6.607, 23.867], [6.656, 4.051, 17.445], [0.182, 4.123, 22.106], [7.182, 2.646, 23.489], [5.341, 7.954, 20.106], [6.997, 9.375, 18.766], [8.932, 6.606, 23.874], [3.85, 6.494, 19.806], [3.939, 1.895, 19.641], [5.396, 6.335, 15.808], [7.865, 1.075, 17.753], [2.227, 5.361, 20.231], [1.936, 3.798, 23.915], [7.186, 1.394, 21.903], [4.784, 9.351, 18.716], [3.69, 6.648, 21.909], [0.174, 1.397, 21.908], [0.028, 1.127, 18.365], [5.435, 5.237, 22.391], [0.18, 9.368, 22.109], [7.185, 6.646, 21.912], [5.833, 2.673, 19.674], [3.681, 9.368, 22.102], [8.93, 3.797, 23.923], [9.936, 6.009, 18.743], [10.364, 2.271, 19.933], [3.684, 7.899, 23.496], [4.181, 7.686, 14.982], [0.182, 7.902, 23.502], [8.932, 5.238, 22.399], [2.276, 7.326, 15.433], [5.433, 1.354, 23.855], [7.182, 7.898, 23.499], [3.681, 1.393, 21.903], [8.971, 0.222, 20.241], [7.184, 9.366, 22.104], [5.434, 6.604, 23.868], [2.086, 8.124, 17.326], [0.181, 2.65, 23.493], [3.548, 0.405, 18.462], [5.433, 10.482, 22.386], [0.184, 6.649, 21.917], [8.93, 9.049, 23.927], [1.931, 10.485, 22.392], [5.43, 3.796, 23.916], [6.992, 4.384, 19.375], [0.108, 4.113, 19.105], [3.692, 5.651, 17.972], [8.583, 5.576, 20.245], [1.93, 1.358, 23.86], [8.93, 10.486, 22.392], [7.212, 1.119, 19.66], [1.935, 5.239, 22.393], [4.871, 9.418, 14.163], [8.928, 1.355, 23.866], [1.189, 6.367, 17.795], [5.402, 5.228, 20.323], [7.342, 0.048, 13.841], [8.9, 5.739, 11.913], [0.916, 5.549, 12.482], [5.834, 3.302, 15.097], [7.647, 6.969, 16.305], [3.0, 8.264, 19.16], [1.16, 5.249, 14.816], [2.265, 0.641, 12.983], [8.62, 9.096, 16.276], [4.764, 4.405, 16.501], [5.023, 4.046, 13.108], [9.434, 9.705, 14.118], [6.91, 6.425, 18.52], [9.031, 7.15, 14.231], [3.347, 4.572, 15.018], [7.985, 2.797, 15.885], [6.586, 8.46, 12.435], [2.084, 4.244, 18.416], [4.487, 6.81, 13.137], [2.239, 0.79, 15.127], [1.224, 3.365, 16.656]]}, "structure_after_r2SCAN": {"cell_angstrom": [10.5, 10.5, 29.0], "elements": "O Si O Si O O Si Si O Si O Si O O O O Si O O O O Si Si O O O Si O O O O O Si O O O O Si O O O O Si O O Si Si Si O O O Si O O Si O O O O O O Si Si O O O O O Si Si Si Si O O O O O Hf O Hf O Hf O O O O Hf O O O Hf O O O Hf Hf O O O O O Hf O O O Hf O O O O O Hf Hf Hf Hf Hf Hf O O Hf O O O O Hf Hf O Hf O O Hf O Hf O O O O Hf Hf Hf O O O O O O O O La O La La O Zr La La O O O La O Zr O O O", "tags": "110001111000001110101000011001101010100010010100000011001001111111111100121211121111221212211211111221221222122112122122212212122222111122121211111111111111111111111", "positions_angstrom": [[4.452, 9.179, 10.031], [7.541, 3.606, 10.605], [5.775, 4.204, 5.334], [0.482, 7.724, 5.977], [7.397, 4.171, 7.344], [3.002, 3.733, 9.724], [5.194, 0.125, 10.169], [5.77, 10.213, 13.12], [6.576, 3.64, 11.87], [7.151, 4.893, 5.897], [1.87, 5.605, 8.213], [2.647, 4.184, 8.223], [4.549, 8.046, 6.235], [10.038, 4.964, 7.209], [6.974, 2.584, 9.434], [7.386, 5.044, 9.774], [6.591, 6.408, 9.524], [0.224, 9.252, 5.433], [7.65, 7.664, 9.477], [6.677, 8.81, 7.348], [3.989, 1.217, 9.732], [1.114, 0.074, 5.886], [10.056, 5.0, 5.578], [2.691, 8.866, 8.138], [0.391, 0.531, 7.254], [3.43, 2.472, 11.99], [2.946, 2.304, 10.463], [0.072, 7.45, 7.553], [1.223, 1.496, 5.104], [6.587, 6.237, 13.317], [10.499, 7.829, 11.458], [8.544, 4.627, 5.073], [2.933, 8.79, 9.705], [0.797, 4.043, 5.097], [1.987, 8.769, 12.989], [3.434, 2.932, 5.389], [6.645, 10.26, 9.476], [5.918, 7.465, 6.866], [4.088, 4.281, 7.488], [10.306, 6.548, 5.095], [1.33, 2.035, 10.649], [8.363, 1.619, 7.439], [0.286, 5.98, 8.233], [10.27, 5.847, 9.742], [2.669, 10.062, 5.939], [8.221, 5.954, 13.386], [9.507, 0.617, 8.061], [7.537, 9.067, 8.694], [5.611, 6.534, 8.159], [2.092, 7.518, 5.925], [8.942, 9.605, 8.166], [4.738, 3.371, 6.291], [9.118, 3.096, 10.935], [9.765, 1.01, 9.587], [7.131, 2.637, 7.828], [1.788, 3.089, 7.351], [8.497, 4.63, 14.26], [5.706, 2.26, 7.062], [6.842, 6.506, 5.929], [3.364, 8.956, 16.47], [2.497, 7.43, 10.526], [10.171, 1.802, 10.92], [5.754, 7.302, 12.357], [5.701, 6.683, 10.865], [9.261, 1.328, 15.381], [1.857, 9.704, 10.597], [5.409, 0.465, 11.726], [10.208, 0.935, 12.293], [1.524, 8.331, 11.528], [10.234, 6.188, 11.333], [1.808, 2.898, 5.713], [3.081, 8.616, 6.573], [1.215, 2.871, 19.476], [1.066, 9.398, 23.534], [3.025, 3.433, 17.599], [4.566, 9.396, 23.53], [8.412, 8.326, 18.743], [6.481, 7.953, 19.571], [4.488, 0.608, 19.845], [2.817, 2.998, 23.097], [7.611, 3.17, 19.402], [8.354, 10.151, 17.674], [-0.139, 9.654, 16.761], [8.251, 5.768, 17.212], [2.819, 4.468, 21.706], [6.318, 4.466, 21.715], [0.415, 1.464, 16.392], [1.075, 6.955, 23.479], [5.926, 4.373, 16.979], [-0.684, 4.47, 21.718], [6.316, 2.994, 23.101], [4.46, 8.318, 19.76], [6.152, 9.721, 18.436], [8.066, 6.954, 23.486], [3.048, 6.802, 19.418], [3.136, 2.214, 19.251], [4.595, 6.614, 15.462], [7.112, 1.346, 17.371], [1.319, 5.783, 19.843], [1.07, 4.146, 23.526], [6.32, 1.741, 21.515], [3.917, 9.675, 18.326], [2.825, 6.996, 21.52], [-0.691, 1.744, 21.52], [-0.667, 1.249, 18.137], [4.569, 5.585, 22.003], [-0.686, 9.716, 21.721], [6.319, 6.994, 21.524], [5.049, 3.013, 19.234], [2.815, 9.716, 21.714], [8.064, 4.145, 23.534], [9.283, 6.362, 18.671], [9.546, 2.567, 19.563], [2.818, 8.247, 23.107], [3.465, 8.054, 14.575], [-0.684, 8.249, 23.114], [8.066, 5.586, 22.01], [1.634, 7.447, 15.128], [4.568, 1.702, 23.466], [6.316, 8.246, 23.111], [2.815, 1.741, 21.515], [8.108, 0.549, 19.89], [6.318, 9.713, 21.716], [4.568, 6.952, 23.48], [1.307, 8.308, 16.905], [-0.685, 2.998, 23.104], [2.632, 0.728, 18.071], [4.567, 10.83, 21.997], [-0.682, 6.997, 21.529], [8.064, 9.397, 23.538], [1.065, 10.833, 22.003], [4.564, 4.144, 23.527], [6.233, 4.713, 18.908], [-0.662, 4.394, 18.796], [2.866, 5.928, 17.598], [7.722, 5.906, 19.918], [1.065, 1.706, 23.471], [8.065, 10.833, 22.004], [6.381, 1.436, 19.258], [1.069, 5.586, 22.004], [4.401, 9.848, 13.911], [8.062, 1.703, 23.478], [0.358, 6.584, 17.36], [4.59, 5.544, 19.933], [6.91, 0.529, 13.891], [8.707, 5.958, 11.844], [0.735, 5.459, 12.34], [5.124, 3.538, 14.692], [6.905, 7.041, 16.009], [2.167, 8.548, 18.736], [0.516, 5.353, 14.676], [2.134, 0.691, 12.962], [7.766, 9.251, 16.01], [4.03, 4.69, 16.136], [4.511, 4.408, 12.754], [8.992, 9.846, 14.127], [5.958, 6.784, 18.159], [8.868, 7.213, 14.196], [2.728, 4.695, 14.604], [7.199, 2.738, 15.324], [6.452, 8.75, 12.642], [1.29, 4.517, 18.08], [4.259, 7.153, 12.881], [1.538, 0.657, 15.02], [0.553, 3.488, 16.392]]}, "run_times": ["melt and quench of 2 cells with the learned potential PET-MAD, 64 runs (165 atoms): 2,070 to 5,464 s each on 4 vCPUs (AMD EPYC, Intel Xeon).", "r²SCAN relaxation, 128 runs (165 atoms): 116 to 907 s each on 16 vCPUs (AMD EPYC, Intel Xeon).", "HSE06 single point, 4 runs (165 atoms): 551 to 879 s each on 16 vCPUs (AMD EPYC, Intel Xeon)."]}